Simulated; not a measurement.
{"formula": "C16H18O6", "space_group": "P-1", "property": "electric field gradients and quadrupole couplings", "method": {"name": "r²SCAN+rVV10", "program": "dft", "known_error": "In our tests on 74 crystals, 83 quadrupole couplings of various elements lay typically 10% from the measured ones, and within 25% four times in five, though small ones can be far off."}, "notes": ["The gradients are for atoms at rest. Vzz is the tensor's principal value of largest size. A coupling is the size of eQVzz/h, for the isotope's tabulated quadrupole moment Q (Stone, IAEA, INDC(NDS)-0833, 2021). A site's number counts its element's sites in the structure's order.", "Our tests had no ²H. Where water or a CH₃, NH₃ or NH₄ group turns, a measured coupling is an average, and can be far smaller.", "The remaining notes are on the crystal's structure and ground state.", "In a crystal of molecules, the gap in r²SCAN+rVV10 was typically 35 to 45% narrower than by G₀W₀ in our tests."], "caution": "Some of these results are doubtful; see the notes after them.", "structure": {"cell": {"a": 4.741, "b": 5.569, "c": 13.343, "alpha": 102.32, "beta": 93.86, "gamma": 91.8}, "sites": [["C", "2i", -0.0138, 0.3373, 0.1839], ["C", "2i", 0.121, 0.1212, 0.1602], ["C", "2i", 0.2044, 0.6266, 0.7356], ["C", "2i", 0.3162, 0.2564, 0.5361], ["C", "2i", 0.3159, 0.0628, 0.0787], ["C", "2i", 0.3413, 0.2067, 0.0055], ["C", "2i", 0.4982, 0.3478, 0.635], ["C", "2i", 0.4774, 0.8544, 0.072], ["H", "2i", 0.0611, -0.0016, 0.7386], ["H", "2i", 0.0252, 0.4867, 0.1461], ["H", "2i", 0.1715, 0.396, 0.5219], ["H", "2i", 0.1933, 0.0903, 0.5402], ["H", "2i", 0.2136, 0.3652, 0.0073], ["H", "2i", 0.4486, 0.2135, 0.4713], ["H", "2i", 0.3693, 0.7943, 0.3456], ["H", "2i", 0.3706, 0.4894, 0.367], ["H", "2i", 0.4666, 0.7452, 0.1298], ["O", "2i", 0.0809, 0.9423, 0.2105], ["O", "2i", 0.2585, 0.7807, 0.6839], ["O", "2i", 0.3215, 0.4072, 0.7208]], "relaxed_in": "r²SCAN+rVV10", "starting_structure": "a measured one from the Crystallography Open Database"}, "values": {"sites": {"C1": {"Vzz_1e21_V_per_m2": -0.65, "asymmetry": 0.26}, "C2": {"Vzz_1e21_V_per_m2": -3.66, "asymmetry": 0.57}, "C3": {"Vzz_1e21_V_per_m2": -3.31, "asymmetry": 0.82}, "C4": {"Vzz_1e21_V_per_m2": 0.69, "asymmetry": 0.11}, "C5": {"Vzz_1e21_V_per_m2": 2.54, "asymmetry": 0.48}, "C6": {"Vzz_1e21_V_per_m2": 2.99, "asymmetry": 0.17}, "C7": {"Vzz_1e21_V_per_m2": 5.05, "asymmetry": 0.2}, "C8": {"Vzz_1e21_V_per_m2": 3.19, "asymmetry": 0.15}, "H1": {"Vzz_1e21_V_per_m2": 2.61, "asymmetry": 0.18, "isotope": "2H", "quadrupole_coupling_size_MHz": 0.181, "highest_NQR_line_MHz": 0.143}, "H2": {"Vzz_1e21_V_per_m2": 2.97, "asymmetry": 0.11, "isotope": "2H", "quadrupole_coupling_size_MHz": 0.205, "highest_NQR_line_MHz": 0.159}, "H3": {"Vzz_1e21_V_per_m2": 2.84, "asymmetry": 0.02, "isotope": "2H", "quadrupole_coupling_size_MHz": 0.196, "highest_NQR_line_MHz": 0.148}, "H4": {"Vzz_1e21_V_per_m2": 2.81, "asymmetry": 0.02, "isotope": "2H", "quadrupole_coupling_size_MHz": 0.194, "highest_NQR_line_MHz": 0.147}, "H5": {"Vzz_1e21_V_per_m2": 2.91, "asymmetry": 0.06, "isotope": "2H", "quadrupole_coupling_size_MHz": 0.201, "highest_NQR_line_MHz": 0.154}, "H6": {"Vzz_1e21_V_per_m2": 2.73, "asymmetry": 0.02, "isotope": "2H", "quadrupole_coupling_size_MHz": 0.189, "highest_NQR_line_MHz": 0.142}, "H7": {"Vzz_1e21_V_per_m2": 2.71, "asymmetry": 0.08, "isotope": "2H", "quadrupole_coupling_size_MHz": 0.187, "highest_NQR_line_MHz": 0.144}, "H8": {"Vzz_1e21_V_per_m2": 2.72, "asymmetry": 0.08, "isotope": "2H", "quadrupole_coupling_size_MHz": 0.188, "highest_NQR_line_MHz": 0.145}, "H9": {"Vzz_1e21_V_per_m2": 2.82, "asymmetry": 0.05, "isotope": "2H", "quadrupole_coupling_size_MHz": 0.195, "highest_NQR_line_MHz": 0.149}, "O1": {"Vzz_1e21_V_per_m2": 13.1, "asymmetry": 0.41, "Vzz_axis": "at 52° to the line to its nearest atom, an H", "isotope": "17O", "quadrupole_coupling_size_MHz": 8.11, "highest_NQR_line_MHz": 2.36}, "O2": {"Vzz_1e21_V_per_m2": -12.4, "asymmetry": 0.48, "Vzz_axis": "at 86° to its shortest bond (to C)", "isotope": "17O", "quadrupole_coupling_size_MHz": 7.66, "highest_NQR_line_MHz": 2.2}, "O3": {"Vzz_1e21_V_per_m2": 15.4, "asymmetry": 0.4, "Vzz_axis": "at 32° to its shortest bond (to C)", "isotope": "17O", "quadrupole_coupling_size_MHz": 9.55, "highest_NQR_line_MHz": 2.78}}}, "ground_state": {"method": "r²SCAN+rVV10", "program": "dft", "energy_above_hull_meV_per_atom": 178, "magnetic_order": "none"}, "notes_on_the_results": {"notes": ["By Löwdin's projections, O1's p orbital along the axis of Vzz holds 1.35 electrons, and the two across it 1.73 each on average; O2's p orbital along the axis of Vzz holds 1.78 electrons, and the two across it 1.51 each on average; O3's p orbital along the axis of Vzz holds 1.27 electrons, and the two across it 1.71 each on average. These counts move charge from anions to cations, so they compare only between sites with like neighbours, and to about 0.03 electron. In our tests such counts followed large changes of a gradient, but not always those of about 10%.", "Where the asymmetry is near 1, Vzz's sign and axis say little.", "The remaining notes are on the crystal's structure and ground state.", "Its volume ends 9% smaller than in the measured structure from which it began. The calculation leaves out thermal and zero-point expansion."]}, "run_times": {"this_property": ["r²SCAN+rVV10 single point with electric field gradients (40 atoms, 140 k-points): 13 s on 16 vCPUs (AMD EPYC).", "r²SCAN+rVV10 single point (40 atoms, 140 k-points): 20 s on 16 vCPUs (AMD EPYC).", "Together these used 8.8 vCPU-minutes."]}}